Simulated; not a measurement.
{"formula": "YFe3", "space_group": "P6_3/mmc", "property": "magnetic ground state among collinear orders", "method": {"name": "r²SCAN", "program": "dft", "known_error": "On metals of V to Ni other than oxides and halides in our tests, it told rightly whether a magnet has a net moment or is an antiferromagnet in 82 of 96, made strong magnets' net moments 14% too large on average, and gave moments to 13 of 22 that have no magnetic order. Its competing phases and elements may have used one too. Put on one zero, their energies agreed within 0.13 meV per atom in nine of ten, but about one magnetic run in fifty ended in another state."}, "notes": ["The moments are spins alone, and a site's is that within a sphere whose radius is about 0.4 of its atom's shortest bond.", "A label such as Y1 counts that element's sites, in the structure's order.", "Moments that are too large can reverse the polarisation's sign, as they do in iron.", "r²SCAN puts the magnetic metals Cr, Fe and Co too low in energy beside many of their compounds, so one that has been made can seem unstable, most of all where that element is among its competing phases.", "In our tests r²SCAN made most magnetic metals' net moments too large, a few by over half. A weak moment can be several times too large, and even a large one may not be real."], "caution": "Some of these results are doubtful; see the notes after them.", "structure": {"cell": {"a": 5.187, "c": 16.257}, "sites": [["Y", "2c", "1/3", "2/3", 0.25], ["Y", "4f", "1/3", "2/3", 0.0368], ["Fe", "2a", 0, 0, 0], ["Fe", "2b", 0, 0, 0.25], ["Fe", "2d", "1/3", "2/3", 0.75], ["Fe", "12k", 0.1655, 0.331, 0.6298]], "relaxed_in": "r²SCAN", "starting_structure": "a calculated one from the Materials Project"}, "values": {"magnetic_order": "ferrimagnetic", "kind_of_order_is_decided_in_this_method": true, "net_moment_μB_per_formula_unit": 6.49, "magnetisation_T": 1.2, "site_moments_μB": {"Y1": -0.4, "Y2": -0.54, "Fe1": 2.59, "Fe2": 2.73, "Fe3": 2.66, "Fe4": 2.69}, "spin_polarisation_at_fermi_level_percent": -52, "list_of_orders": [{"order": "parallel spins on Fe1, Fe2, Fe3 and Fe4 with Y2 opposed", "energy_meV_per_magnetic_atom": 0}, {"order": "spins opposed in none of the Fe2–Fe4 pairs at 2.46 Å, none of the Fe3–Fe4 pairs at 2.47 Å and half of the Fe1–Fe4 pairs at 2.58 Å", "energy_meV_per_magnetic_atom": 74}, {"order": "spins opposed in none of the Fe2–Fe4 pairs at 2.46 Å, none of the Fe3–Fe4 pairs at 2.47 Å and all of the Fe1–Fe4 pairs at 2.58 Å", "energy_meV_per_magnetic_atom": 101}, {"order": "spins opposed in all of the Fe2–Fe4 pairs at 2.46 Å, none of the Fe3–Fe4 pairs at 2.47 Å and none of the Fe1–Fe4 pairs at 2.58 Å", "energy_meV_per_magnetic_atom": 162}]}, "measured": ["Measured on YFe3 (R-3m): net moment 1.22 μB/atom (at a low temperature).", "Measured on YFe3 (R-3m): saturation moment per atom 1.31 μB.", "Measured on YFe3 (R-3m): saturation moment per atom 1.25 μB."], "ground_state": {"method": "r²SCAN", "program": "dft", "energy_above_hull_meV_per_atom": 28}, "notes_on_the_results": {"notes": ["By their coarse meshes of k-points, the list's energies can be several meV off.", "The polarisation is averaged over about 0.1 eV, and is negative since it favours the minority spin.", "This is the lowest state found from 16 collinear starts. The list's distances and energies, per Fe, are from rougher runs with fewer k-points, on the structure relaxed from parallel spins. With the two compared states relaxed and with the full k-points, the best other state whose large spins aren't parallel lies 59 meV per Fe higher. The list leaves out further states, from +146 up."]}}